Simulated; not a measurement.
{"formula": "YMgAl", "space_group": "Imma", "property": "orbital make-up of the electronic states", "method": {"name": "r²SCAN, with Löwdin's projections of the states", "program": "our DFT code", "known_error": "In our tests on 61 crystals, our DFT code and VASP agreed within 0.05 eV on a centre and 1 point on a share nine times in ten, but another choice of orbitals often changes a share by 10 to 60% of itself, and typically moves a centre by 0.1 eV, or by 0.3 for an early metal's d and 0.7 for a metal's p."}, "notes": ["Our DFT code projects the states on free atoms' orbitals, made orthogonal by Löwdin's method, and our own script averages over energy, so counts and shares are approximate.", "A shell's centre is the mean energy of the middle 80% of its filled states, over all its element's atoms, and its marks are the means around their 10% and 90% points. Its count includes its share of the bonds, so a formally empty shell has one too.", "Energies are from the Fermi level, and states are counted down to −17 eV. A shell may have gaps between its marks, so its centre is a mean and needn't be a level. Weight in a distant band can pull a mark far out, and the centre too.", "Densities of states are of both spins, and are converged to about 5%, except beside narrow peaks and in dips. Those at the Fermi level are averaged over about 0.1 eV, so beside a steep edge they take in its tail.", "The rest of the states lies in shells that aren't named, such as most elements' outer s, or in no orbital, as between the atoms. Most metals' empty p shells aren't projected on, so their neighbours' counts and shares take in part of that weight.", "The d shell of Y is wide enough to take in part of the neighbours' states, so its weight in the filled states and at the Fermi level can be too high."], "structure": {"cell": {"a": 5.697, "b": 5.861, "c": 8.155}, "sites": [["Y", "4e", 0, 0.25, 0.6307], ["Mg", "4c", 0.25, 0.25, 0.25], ["Al", "4a", 0, 0, 0]], "relaxed_in": "r²SCAN", "starting_structure": "a calculated one from the Alexandria database"}, "values": {"filled_shells": {"Y 4d": {"electrons_per_atom": 2.3, "centre_eV": -1.45, "lower_mark_eV": -4.3, "upper_mark_eV": -0.2}, "Al 3p": {"electrons_per_atom": 2.8, "centre_eV": -2.32, "lower_mark_eV": -5.2, "upper_mark_eV": -0.5}}, "states_at_the_fermi_level_per_eV_per_atom": 0.63, "mean_states_per_eV_per_atom_in_ranges_from_the_fermi_level": {"−1.5 to 0 eV": 0.63, "−0.3 to 0 eV": 0.7, "0 to 0.3 eV": 0.71, "0 to 1.5 eV": 0.55}, "shares_at_the_fermi_level_percent": {"Y 4d": 60, "Al 3p": 20, "the rest": 20}, "states_at_the_fermi_level_per_eV_per_atom_of_its_element": {"Y 4d": 1.14, "Al 3p": 0.38}}, "ground_state": {"method": "r²SCAN", "program": "our DFT code", "energy_above_hull_meV_per_atom": 45, "magnetic_order": "none"}, "notes_on_the_results": {"notes": ["Within 1.5 eV of the Fermi level the density of states, per eV and atom and averaged over about 0.1 eV, is highest (0.98) at +0.35 eV. It stays above half of that from −1.98 to +0.62 eV, which reaches beyond those 1.5 eV. Within 1.5 eV of the Fermi level it is lowest (0.15) at +1.10 eV.", "The remaining notes are on the crystal's structure and ground state.", "The crystal lies 45 meV per atom above another structure of this formula, one from the Materials Project in space group P-62m."]}, "run_times": {"this_property": ["Our DFT code, r²SCAN single point with density of states (6 atoms, 8×8×8 k-mesh, 14×14×14 k-mesh for the density of states): 17 s on 16 vCPUs (Intel Xeon)."]}}